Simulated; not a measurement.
{"formula": "La2Ni2Al", "space_group": "P4/mbm", "property": "plasma frequency and Fermi velocity", "method": {"name": "r²SCAN", "program": "The DFT code and BoltzTraP2 26.3.1", "known_error": "In our tests on 28 metals, its plasma frequencies missed the measured ones by 13% in the median and were mostly too high, most of all in the magnets Fe and FeSn, at 1.7 and 2.6 times the measured."}, "notes": ["BoltzTraP2 interpolated the bands from 644 irreducible k-points. The sums over the Fermi surface are at 300 K, without spin–orbit coupling. The plasma frequency is Drude's, unscreened. All electrons are taken to have one mean free path λ, which isn't calculated. Correlations that make electrons heavier are left out."], "structure": {"cell": {"a": 7.354, "c": 3.942}, "sites": [["La", "4g", 0.1803, 0.6803, 0], ["Ni", "4h", 0.3772, 0.8772, 0.5], ["Al", "2b", 0, 0, 0.5]], "relaxed_in": "r²SCAN", "starting_structure": "a calculated one from the Alexandria database"}, "values": {"plasma_frequency_eV": 3.55, "rms_fermi_velocity_1e5_m_per_s": 3.77, "resistivity_times_mean_free_path_1e-16_ohm_m2": 15.8, "lowest_plasma_frequency_eV": 3.24, "highest_plasma_frequency_eV": 4.11, "resistivity_times_mean_free_path_along_best_axis_1e-16_ohm_m2": 12.3, "resistivity_times_mean_free_path_along_worst_axis_1e-16_ohm_m2": 18.4}, "ground_state": {"method": "r²SCAN", "program": "dft", "energy_above_hull_meV_per_atom": 73, "magnetic_order": "none"}, "notes_on_the_results": {"notes": ["The plasma frequency is 3.24 eV in the ab plane and 4.11 along c, with a root mean square of 3.55. On their own k-mesh, these sums have 0.73 states per eV and atom at the Fermi level.", "The resistivity times λ is 18.4 × 10⁻¹⁶ Ω m² in the ab plane and 12.3 along c, with a harmonic mean of 15.8.", "The remaining notes are on the crystal's structure and ground state.", "Another structure of this formula, one built by analogy in space group Immm, lies 48 meV per atom below the crystal."]}, "run_times": {"this_property": ["r²SCAN single point with band energies (10 atoms, 216 k-points, bands at 48 k-points): 37 s on 4 vCPUs (Intel Xeon).", "r²SCAN single point with band energies, 6 runs (10 atoms, 216 k-points): from 17 s (bands at 255 k-points) to 31 s (bands at 320 k-points) on 16 vCPUs (Intel Xeon), summing to 2.4 min.", "BoltzTraP2, band interpolation and Boltzmann transport, 4 runs (10 atoms, 8 bands): from 2 s (48 irreducible k-points) to 5 s (644 irreducible k-points) on 4 vCPUs (AMD EPYC), summing to 12 s.", "Together these used 41 vCPU-minutes."]}}